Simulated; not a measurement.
{"formula": "AgBSe2", "space_group": "C2/c", "property": "point defect", "of": {"defect": "B vacancy"}, "method": {"name": "r²SCAN+rVV10 supercell at one k-point, searched from several starting structures in PBEsol, corrected for its size, and set against HSE06's band edges", "program": "VASP 6.6.1, with our DFT code for the band edges and the permittivity, and pydefect 0.10.1 for the correction"}, "notes": ["The remaining notes are on the crystal's structure and ground state.", "r²SCAN+rVV10 puts Cu's and Ag's filled d levels too high, so such a compound's gap is typically 0.6 to 1.1 eV too narrow, and can close."], "caution": "Some of these results are doubtful; see the notes after them.", "values": {"stable_charges": null, "transition_levels": null, "formation_energy_with_fermi_level_at_valence_band_top_eV": null, "formation_energy_with_fermi_level_in_mid_gap_eV": null}, "structure": {"cell": {"a": 8.264, "b": 8.425, "c": 5.49, "beta": 124.55}, "sites": [["Ag", "4e", 0, 0.0447, 0.25], ["B", "4e", 0, 0.492, 0.25], ["Se", "8f", 0.16, 0.3693, 0.6454]], "relaxed_in": "r²SCAN+rVV10", "starting_structure": "a calculated one from the Alexandria database"}, "ground_state": {"method": "r²SCAN+rVV10", "program": "our DFT code", "energy_above_hull_meV_per_atom": 86, "magnetic_order": "none"}, "notes_on_the_results": {"notes": ["By its imaginary polar vibration the perfect crystal would distort at 0 K, and these numbers are for the undistorted form.", "Charges from +1 to −3 were calculated, in a supercell of 48 atoms whose images lie 10.1 Å apart. There, at one mean-value k-point, away from Γ, VASP relaxed twelve defect structures with PBEsol, and then, with r²SCAN+rVV10, the best at each charge that the defect held. A relaxation stops, often at its first step in the second functional, once it is predicted to gain under 4 meV more in the first or 8 meV in the second, and that gain is counted. One that runs out of steps may have up to 50 meV left. The size correction (after Kumagai and Oba) uses a static permittivity taken as 10 to 52 by axis. In our DFT code's perturbation theory with r²SCAN a polar vibration is imaginary, at 49i cm⁻¹, so the crystal has no static permittivity of its own, and that vibration is taken as real and very soft.", "The band edges are HSE06's, by our DFT code, 1.9 eV apart. Aligned by the mean electrostatic potential, HSE06's valence-band top lies 0.33 eV below r²SCAN+rVV10's, and its conduction-band bottom 0.25 eV above r²SCAN+rVV10's, whose gap is 1.36 eV with the supercell's settings. Unless it is said below, a deep level stays put while those edges move, so its depth changes by that edge's shift.", "The defect's levels aren't settled, since at a charge of −1 and −3 the whole cell rearranged. Started from the same rearrangement, the perfect supercell falls by 1.76 eV in PBEsol, so at the search's rough settings the crystal itself isn't stable.", "These further numbers aren't settled. States at a charge of −1 and −3 aren't counted, since the whole cell rearranged. If they are counted, then by r²SCAN+rVV10's own states, at −1 and −3, (−1/−3) lies 0.66 eV above the valence-band top. A carrier in a wide orbital is counted from its band edge there, and moves with it from r²SCAN to HSE06. The energy of so spread a hole depends on the cell. At its one k-point, the perfect crystal's highest filled level lies 0.49 eV below the valence-band top. A rearranged cell's energy may include the 1.76 eV that the perfect supercell gains too. The formation energy in mid-gap is then −1.91 eV, under the conditions of growth that favour the defect most.", "The remaining notes are on the crystal's structure and ground state.", "The crystal's relaxation moved far from the starting structure.", "Another structure of this formula, one built by analogy with a form of CuBSe₂, in space group I-42d, lies 41 meV per atom below the crystal."], "on_the_method": {"known_error": "This sort of defect wasn't checked systematically, but donors' levels deeper than 0.1 eV were 0.4 eV from measured ones on average, and anion vacancies' 0.6 eV; formation energies were 0.5 eV off for Schottky and Frenkel pairs, nearly all in halides, and a like calculation of neutral oxygen vacancies was 0.8 eV off."}}, "run_times": {"this_property": ["Our DFT code, r²SCAN single point, 2 runs (8 atoms): 7 s (60 k-points) and 13 s (252 k-points) on 4 vCPUs (AMD EPYC).", "Our DFT code, r²SCAN single point with band energies, 3 runs (8 atoms, 60 k-points): from 6 s (bands at 10 k-points) to 18 s (bands at 131 k-points) on 4 vCPUs (AMD EPYC), summing to 35 s.", "Our DFT code, HSE06 single point with band energies (8 atoms, 100 k-points, bands at 5 k-points): 85 s on 16 vCPUs (Intel Xeon).", "Our DFT code, r²SCAN single point with band energies (8 atoms, 150 k-points, bands at 4 k-points): 15 s on 4 vCPUs (Intel Xeon).", "Our DFT code, r²SCAN DFPT Γ-point phonons, permittivity and Born charges with their ground state (8 atoms, 100 k-points, further k-points of its own for the field's response): 42 s on 16 vCPUs (Intel Xeon).", "pydefect, finite-size charge corrections, 14 runs: 2 to 5 s each on 4 vCPUs, summing to 49 s.", "Its runs, timed or not, include those on the perfect crystal, and any on an element, but not those behind its hull of competing phases."]}}